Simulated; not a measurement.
{"title": "HI breaking the Si–Si back bond of (*Si)₂SiI₂, on Si(111), with one H on each top Si atom (after 1 HI)", "sort": "cleavage of a back bond", "process": "chemical etching, by neutral molecules or atoms in a vacuum, with no ions, light or solvent", "equation": "(*Si)₂SiI₂ + HI(g) → (*Si)SiI₃ + *SiH", "notation": "A star marks an atom that is bound to the rest of the solid, a dot a dangling bond, and (g) one molecule or atom in the gas.", "surface": "Si(111), with one H on each top Si atom. On the reacting Si atom, I took the place of H. The surface had already been through (*Si)₃SiI + HI(g) → (*Si)₂SiI₂ + *SiH. Each earlier step gave the lowest such product that a search found, whatever its barrier.", "molecules": ["HI, hydrogen iodide"], "series": [{"series": "A molecule breaks one of a surface atom's bonds (the proton's relay: none; the surface: Si(111), with one H on each top Si atom; the site: 1; the bond: to *Si (a back bond); the atom's end groups: I₂; the atom's bonds to the solid: 2; the earlier steps: 1 × HI)", "what_changes": "the etchant", "here": "HI"}, {"series": "A molecule breaks one of a surface atom's bonds (the etchant: HI; the proton's relay: none; the atom's end groups: I₂; the atom's bonds to the solid: 2; the earlier steps: 1 × HI; the kind of bond: one to the solid)", "what_changes": "the surface and its site, and where an atom has unlike bonds the one that breaks", "here": "Si(111), with one H on each top Si atom; site 1; (*Si)₂SiI₂; bond to *Si (a back bond)"}, {"series": "A molecule breaks one of a surface atom's bonds (the etchant: HI; the proton's relay: none; the surface: Si(111), with one H on each top Si atom; the site: 1; the atom's end groups at first: I; the kind of bond: one to the solid; the earlier steps' gas: HI)", "what_changes": "the number of earlier steps on that atom", "here": "1, (*Si)₂SiI₂, bond to *Si (a back bond)"}, {"series": "A molecule breaks one of a surface atom's bonds (the etchant: HX; the proton's relay: none; the surface: Si(111), with one H on each top Si atom; the site: 1; the bond: to *Si (a back bond); the atom's end groups: X₂; the atom's bonds to the solid: 2; the earlier steps: 1 × HX)", "what_changes": "the halogen X", "here": "I"}], "method": {"slab": "The slab was cut from the bulk crystal, with 3 bilayers and an H-capped back. The lowest bilayer and its H are held. For this record DFT relaxed all but the 27 held atoms of the slab's 74 (Si₅₄H₁₈I₂), in a periodic cell of 11.53 by 11.53 Å at 120° (1.15 nm²) that is 27.5 Å high. The cell's sides and the held atoms' places were set beforehand, with our DFT code, another plane-wave PAW code.", "dft": "Plane-wave PAW DFT in VASP 6.6.1, with a cutoff of 500 eV, a 2×2 mesh of k-points shifted from Γ by 0.5 and 0.5 of a step, Gaussian smearing of 0.01 eV and a dipole correction. Each gas is one molecule in a box, at the same cutoff. The PAW datasets are VASP's H_GW, I and Si, whose projectors are applied in real space on slabs. Structures were converged on r²SCAN+rVV10's own forces, to 0.03 eV/Å unless a doubt says otherwise, by our optimiser, in which a learned potential only chooses the next point. Each energy is then a single point from a fresh start, with its total moment held at a whole number. Where a closed shell on a slab had orbitals that polarise easily, or a narrow gap, a start with opposed moments was tried too, and a triplet if that won, if the gap was narrow or, in r²SCAN+rVV10, if one atom had filled and empty levels close together. A molecule with a small gap was tried at other total moments. Other methods began from r²SCAN+rVV10's moments, and on a slab kept an open shell's total. The lowest state is given, and that search can miss a lower one. The values in HSE06-D3(BJ), rev-vdW-DF2 and RPBE are such single points on r²SCAN+rVV10's structures, and not those methods' own minima or saddles. RPBE has no dispersion term, so can put a state that dispersion binds, as it does a large adsorbed molecule, far too high. Short launches in RPBE start each run, seed its spins, and print the charges of r²SCAN+rVV10's orbitals, which they then hold still. Their energies and forces, of which VASP can warn, aren't used. HSE06's exact exchange is on VASP's coarser grid (PRECFOCK = Fast), which by an estimate puts about 1% of such cases off by 0.02 to 0.05 eV, or over 10% of a small value.", "search": "Paths were searched with the potential PET-MAD (PET-MAD-S 1.6, learned from r²SCAN without spin), with D3(BJ) added. From 2 choices of reacting atoms it relaxed 96 poses with the bonds half made, tried to climb from 3 of them to saddles, and drove the bonds from 26 other starts, and found 3 paths, repeats included. 3 of the lowest paths were then tried in DFT. The record gives one that runs downhill from the gas if there is one, and otherwise the lowest, preferring those without side reactions. Each saddle has a negative curvature in DFT, and was followed down on both sides. A lower path, or another reaction altogether, may exist. Any barrier between the gas and the path's start wasn't searched for in DFT. Beside those counts, a second search from 22 new starts, with another learned potential, offered DFT one further path. The lowest product was also sought by a second search, from new starts.", "zero_point_terms": "They are harmonic, from the vibrations of 12 atoms at and around the reacting bonds, with all the others held. DFT's are from central differences of 0.03 Å, which soften the turning of an X–H, so that a free H₂'s or HF's reads up to about 200i cm⁻¹. "}, "known_errors": ["Where 17 saddles from the same search were set against experiments, mostly for small molecules on silicon and metals, r²SCAN+rVV10's energy from the gas was off by 0.38 eV on average (70% of their mean size), and too low in 16. Against seven measured activation energies of eliminations from silanes, halodisilanes and germanes in the gas, r²SCAN+rVV10 with zero-point terms was off by 0.18 eV on average (8%), and missed our mark on the changes between like reactions (0.28 eV off, or about 100% of their mean size). On those molecules ωB97M-V (7%) and CCSD(T) (5%) met our marks. The highest step of one atom's removal didn't predict the measured activation energies of eight whole etches of Si and SiO₂, and missed our mark. Three of those, all by halogens or their atoms, had a stage for which no path to a stable product was found, and the other five were off by 0.8 eV on average (about 80%). These checks, and any counts of repeated searches, are from calculations in our DFT code, another code. The quickest 26 of 28 steps that were searched afresh in both codes had the same sort of outcome, though in one a search found only a part of the path. Their r²SCAN+rVV10 barriers and other energies differed by a mean 0.018 eV (under 2%), and by at most 0.05 eV but for two reaction energies (0.13 and 0.28 eV), whose searches probably found different products. The other 2 weren't compared.", "In a random 44 steps with a whole barrier, a harder search from another seed moved that by a mean 0.04 eV (3%), and lowered no highest saddle by over 0.05 eV, but in two it found only a barrier 0.3 or 0.5 eV (5 or 48%) higher. Of eight with a partial or stray path, it lowered one by 1.05 eV (75% of those barriers' mean). Of 11 with no barrier, it gave a saddle in one. ", "Energies are electronic ones, extrapolated to no smearing, with no zero-point, thermal or entropy terms and no spin–orbit coupling. They hold for this slab and coverage, and the slab's size wasn't varied for this case.", "A surface that earlier steps prepared may not be in its lowest form. "], "doubts": ["Some of these results are doubtful; see the notes after them."], "reacting_bonds": {"mechanism_searched": "The reacting Si atom gains I, and the Si atom from which it parts gains H.", "site_and_mechanism": "directly", "bonds_to_form": ["Si46–I75", "Si43–H76"], "bonds_to_break": ["I75–H76", "Si46–Si43"]}, "outcome": "Two saddles were found on the path.", "values": [{"quantity": "barrier, with further reactions", "definition": "The energy of saddle 2 less that of the path's start. It's the path's largest rise from a minimum to a later saddle. It isn't that of the equation as written, since other bonds have changed too (in saddle 2, Si47–H76 formed, and Si43–Si47 parted or parting).", "eV": {"r²SCAN+rVV10": 1.81, "HSE06-D3(BJ)": 1.86, "rev-vdW-DF2": 1.62, "RPBE": 2.0}, "agreement": "The slab's 3 methods with dispersion span 0.24 eV, or 13% of r²SCAN+rVV10's value.", "zero_point_term_to_add_eV": {"r²SCAN+rVV10": 0.01}}, {"quantity": "saddle's energy from the gas, with further reactions", "definition": "The energy of saddle 2 less that of the reactants apart. It's negative where the saddle lies below the gas's level. It isn't that of the equation as written, since other bonds have changed too (in saddle 2, Si47–H76 formed, and Si43–Si47 parted or parting).", "eV": {"r²SCAN+rVV10": 1.57, "HSE06-D3(BJ)": 1.5, "rev-vdW-DF2": 1.34, "RPBE": 2.05}, "agreement": "The slab's 3 methods with dispersion agree on the sign, and span 0.23 eV, or 15% of r²SCAN+rVV10's value. RPBE, without dispersion, has the same sign as r²SCAN+rVV10.", "zero_point_term_to_add_eV": {"r²SCAN+rVV10": 0.03}}, {"quantity": "reverse barrier, with further reactions", "definition": "The energy of saddle 1 less that of intermediate 1. It's the largest such rise on the way back from the path's end. It isn't that of the equation as written, since other bonds have changed too (in saddle 1, Si47–H76 formed, and Si43–Si47 parted or parting; in intermediate 1, Si43–Si47 parted).", "eV": {"r²SCAN+rVV10": 1.18, "HSE06-D3(BJ)": 1.31, "rev-vdW-DF2": 1.07, "RPBE": 1.04}, "agreement": "The slab's 3 methods with dispersion span 0.24 eV, or 20% of r²SCAN+rVV10's value.", "zero_point_term_to_add_eV": {"r²SCAN+rVV10": -0.09}}, {"quantity": "largest rise, with further reactions", "definition": "Each method's own largest rise from one state to a later one, between the reactants and the products, among the states that it calculated. In r²SCAN+rVV10 it's from the path's start to saddle 2. It isn't that of the equation as written, since other bonds have changed too (in saddle 2, Si47–H76 formed, and Si43–Si47 parted or parting).", "eV": {"r²SCAN+rVV10": 1.81, "HSE06-D3(BJ)": 1.86, "rev-vdW-DF2": 1.62, "RPBE": 2.05}, "agreement": "The slab's 3 methods with dispersion span 0.24 eV, or 13% of r²SCAN+rVV10's value.", "zero_point_term_to_add_eV": {"r²SCAN+rVV10": 0.01}}, {"quantity": "adsorption energy", "definition": "The energy of the path's start less that of the reactants apart. It's negative where the gas binds, before it reacts. Only places near the reacting sites were searched.", "eV": {"r²SCAN+rVV10": -0.24, "HSE06-D3(BJ)": -0.36, "rev-vdW-DF2": -0.28, "RPBE": 0.05}, "agreement": "The slab's 3 methods with dispersion agree on the sign, and span 0.12 eV, or 50% of r²SCAN+rVV10's value. RPBE, without dispersion, has the opposite sign to r²SCAN+rVV10.", "zero_point_term_to_add_eV": {"r²SCAN+rVV10": 0.02}}, {"quantity": "reaction energy, with further reactions", "definition": "The energy of the path's end less that of the reactants apart. It's negative where the step releases energy. The product is the minimum in which this path ends, and may not be the lowest. It isn't that of the equation as written, since other bonds have changed too (in the path's end, Si47–H76 formed, and Si43–Si47 parted).", "eV": {"r²SCAN+rVV10": 1.34, "HSE06-D3(BJ)": 1.34, "rev-vdW-DF2": 1.12, "RPBE": 1.56}, "agreement": "The slab's 3 methods with dispersion agree on the sign, and span 0.22 eV, or 16% of r²SCAN+rVV10's value. RPBE, without dispersion, has the same sign as r²SCAN+rVV10.", "zero_point_term_to_add_eV": {"r²SCAN+rVV10": 0.01}}, {"quantity": "reaction energy to the lowest product found", "definition": "The same equation's energy, to the lowest product of a separate search over sites and conformers, which a learned potential proposed and DFT relaxed. No path to that product was calculated. This case's series take this value. Its route or site: directly. In it Si43 is bonded to H76, Si52, Si47 and Si28; Si46 is bonded to I75, I73, Si45 and I72; I75 is bonded to Si46; H76 is bonded to Si43.", "eV": {"r²SCAN+rVV10": -0.28, "HSE06-D3(BJ)": -0.29, "rev-vdW-DF2": -0.28, "RPBE": 0.16}, "agreement": "The slab's 3 methods with dispersion agree on the sign, and span 0.01 eV, or 4% of r²SCAN+rVV10's value. RPBE, without dispersion, has the opposite sign to r²SCAN+rVV10."}], "notes": ["Where two minima follow each other on the path, the saddle between them wasn't located. They can differ in conformation or in bonding.", "No rate is given, since the barrier or the vibrations that were calculated don't support one."], "states": {"about": "All of these are r²SCAN+rVV10's, unless a key names another method. An atom's number is its place in the cell, and a bonded neighbour is any atom within about 1.3 times the sum of the covalent radii, which at a saddle can be a mere contact. Energies count from the surface before the step, with any arriving gas far away. An imaginary wavenumber is from DFT's curvature along a direction that the optimiser's model gave, so its size is roughly a lower limit. Stiff vibrations are the harmonic ones above 1300 cm⁻¹, of the atoms around the reacting bonds alone. A slab's gap and edges are those of the whole thin slab at its k-points, surface states and underside included, so they aren't the material's own. Those points omit Γ, so they can overstate even the slab's gap, and serve only to compare states. Where a molecule has no bound empty level, its LUMO is a state of its box. The dipole is the whole cell's, and is positive where its positive end is on top. Bader's charges are left out where their basins were doubtful, and on a slab with covalent bonds between like atoms, where their signs can mislead. Hirshfeld's are on another scale, and are usually several times smaller. ", "in_order": [{"state": "the surface before the step", "is": "a minimum", "lengths_Å": {"Si46–Si43": 2.4}, "stiff_vibrations_per_cm": [2155, 2198], "bonded_neighbours_Å": {"Si43": "Si52 2.34, Si47 2.35, Si46 2.40, Si28 2.42", "Si46": "Si43 2.40, Si45 2.40, I73 2.50, I72 2.55"}, "hirshfeld_charges_e": {"Si43": 0.01, "Si46": 0.12}, "gap_eV": {"r²SCAN+rVV10": 1.47, "HSE06-D3(BJ)": 1.89}, "band_edges_from_the_vacuum_eV": {"r²SCAN+rVV10": {"highest_filled": -5.36, "lowest_empty": -3.89}, "HSE06-D3(BJ)": {"highest_filled": -5.62, "lowest_empty": -3.73}}, "dipole_e_Å": -0.18}, {"state": "the arriving gas", "is": "a molecule of HI", "lengths_Å": {"I75–H76": 1.61}, "stiff_vibrations_per_cm": [2345], "bonded_neighbours_Å": {"I75": "H76 1.61", "H76": "I75 1.61"}, "hirshfeld_charges_e": {"I75": -0.04, "H76": 0.04}, "homo_lumo_gap_eV": {"r²SCAN+rVV10": 5.61, "HSE06-D3(BJ)": 6.2}}, {"state": "the path's start", "is": "a minimum", "energy_eV": -0.24, "lengths_Å": {"Si46–I75": 5.47, "Si43–H76": 4.3, "I75–H76": 1.63, "Si46–Si43": 2.4}, "stiff_vibrations_per_cm": [2093, 2165, 2208], "bonded_neighbours_Å": {"Si43": "Si52 2.34, Si47 2.35, Si46 2.40, Si28 2.42", "Si46": "Si45 2.40, Si43 2.40, I73 2.50, I72 2.58", "I75": "H76 1.63", "H76": "I75 1.63"}, "hirshfeld_charges_e": {"Si43": 0.01, "Si46": 0.12, "I75": -0.03, "H76": 0.01}, "gap_eV": {"r²SCAN+rVV10": 1.47, "HSE06-D3(BJ)": 1.89}, "dipole_e_Å": -0.3}, {"state": "saddle 1", "is": "a saddle", "energy_eV": 1.39, "lengths_Å": {"Si46–I75": 4.5, "Si43–H76": 1.68, "I75–H76": 2.45, "Si46–Si43": 2.39}, "angles_deg": {"H76–I75–Si46": 40, "Si43–Si46–I75": 60, "I75–H76–Si43": 140, "Si46–Si43–H76": 96}, "imaginary_wavenumber_per_cm": 335, "stiff_vibrations_per_cm": [1553, 2202, 2244], "bonded_neighbours_Å": {"Si43": "H76 1.68, Si52 2.34, Si46 2.39, Si28 2.47, Si47 2.85", "Si46": "Si43 2.39, Si45 2.41, I73 2.48, I72 2.50", "I75": "none", "H76": "Si47 1.65, Si43 1.68"}, "hirshfeld_charges_e": {"Si43": 0.09, "Si46": 0.12, "I75": -0.22, "H76": -0.06}, "gap_eV": {"r²SCAN+rVV10": 1.27, "HSE06-D3(BJ)": 1.72}, "dipole_e_Å": -0.6, "other_bonds_since_the_reactants": "Si47–H76 formed"}, {"state": "intermediate 1", "is": "a minimum", "energy_eV": 0.21, "lengths_Å": {"Si46–I75": 3.94, "Si43–H76": 1.49, "I75–H76": 2.98, "Si46–Si43": 2.39}, "stiff_vibrations_per_cm": [2116, 2156, 2216], "bonded_neighbours_Å": {"Si43": "H76 1.49, Si52 2.32, Si46 2.39, Si28 2.40", "Si46": "Si45 2.38, Si43 2.39, I73 2.49, I72 2.54", "I75": "Si47 2.47", "H76": "Si43 1.49"}, "hirshfeld_charges_e": {"Si43": 0.06, "Si46": 0.12, "I75": -0.01, "H76": -0.1}, "gap_eV": {"r²SCAN+rVV10": 1.51, "HSE06-D3(BJ)": 1.94}, "dipole_e_Å": -0.24, "other_bonds_since_the_reactants": "Si47–I75 formed, and Si43–Si47 parted"}, {"state": "intermediate 2", "is": "a minimum", "energy_eV": 1.51, "lengths_Å": {"Si46–I75": 2.65, "Si43–H76": 1.62, "I75–H76": 3.01, "Si46–Si43": 2.51}, "other_bonds_since_the_reactants": "Si47–H76 formed, and Si43–Si47 parted"}, {"state": "saddle 2", "is": "a saddle", "energy_eV": 1.57, "lengths_Å": {"Si46–I75": 2.55, "Si43–H76": 1.61, "I75–H76": 2.9, "Si46–Si43": 2.83}, "angles_deg": {"H76–I75–Si46": 75, "Si43–Si46–I75": 86, "I75–H76–Si43": 106, "Si46–Si43–H76": 93}, "stiff_vibrations_per_cm": [1928, 2202, 2211], "bonded_neighbours_Å": {"Si43": "H76 1.61, Si52 2.32, Si28 2.43, Si46 2.83", "Si46": "Si45 2.48, Si43 2.83, I72 2.51, I75 2.55, I73 2.63", "I75": "Si46 2.55", "H76": "Si47 1.60, Si43 1.61"}, "hirshfeld_charges_e": {"Si43": 0.07, "Si46": 0.14, "I75": 0.01, "H76": -0.08}, "gap_eV": {"r²SCAN+rVV10": 1.26, "HSE06-D3(BJ)": 1.69}, "dipole_e_Å": -0.4, "other_bonds_since_the_reactants": "Si47–H76 formed, and Si43–Si47 parted"}, {"state": "the path's end", "is": "a minimum", "energy_eV": 1.34, "lengths_Å": {"Si46–I75": 2.49, "Si43–H76": 1.66, "I75–H76": 3.02, "Si46–Si43": 3.71}, "stiff_vibrations_per_cm": [1753, 2161, 2188], "bonded_neighbours_Å": {"Si43": "H76 1.66, Si52 2.33, Si28 2.36", "Si46": "I75 2.49, I72 2.49, I73 2.50, Si45 2.61", "I75": "Si46 2.49", "H76": "Si47 1.61, Si43 1.66"}, "hirshfeld_charges_e": {"Si43": 0.06, "Si46": 0.16, "I75": 0.02, "H76": -0.08}, "gap_eV": {"r²SCAN+rVV10": 0.99, "HSE06-D3(BJ)": 1.37}, "dipole_e_Å": -0.24, "other_bonds_since_the_reactants": "Si47–H76 formed, and Si43–Si47 parted"}]}, "structures": {"about": "Positions in Å of the reacting groups and the atoms that hold them, with the vacuum along +z. The minima and saddles are r²SCAN+rVV10's. The slab is periodic in its plane, so two bonded atoms may be printed a cell apart.", "the path's start": "Si28 1.95 5.51 11.53; Si43 1.83 5.51 13.95; Si45 3.77 2.16 13.95; Si46 3.25 4.09 15.27; Si47 1.90 7.77 14.59; Si52 -0.17 4.44 14.50; I72 1.81 3.22 17.22; I73 4.87 5.06 16.90; I75 -0.14 6.76 18.63; H76 0.74 5.49 18.11", "saddle 1": "Si28 1.95 5.55 11.56; Si43 1.81 5.35 14.03; Si45 3.75 2.16 13.96; Si46 3.21 4.00 15.42; Si47 1.89 8.10 14.79; Si52 -0.23 4.33 14.55; I72 1.88 3.05 17.31; I73 4.81 5.15 16.91; I75 0.28 6.87 17.27; H76 1.52 6.54 15.18", "saddle 2": "Si28 1.93 5.51 11.53; Si43 1.99 5.07 13.92; Si45 3.85 2.15 14.07; Si46 3.54 3.79 15.91; Si47 1.88 8.08 14.58; Si52 -0.17 4.47 14.51; I72 1.69 3.08 17.45; I73 5.51 2.94 17.43; I75 3.85 6.12 16.91; H76 2.26 6.54 14.52", "the path's end": "Si28 1.92 5.53 11.44; Si43 2.12 4.92 13.72; Si45 3.73 2.33 14.16; Si46 3.89 3.34 16.57; Si47 1.91 7.99 14.55; Si52 -0.01 4.40 14.50; I72 2.02 2.58 18.02; I73 5.91 2.79 17.94; I75 3.75 5.80 16.95; H76 2.28 6.43 14.39"}, "notes_on_the_results": {"doubts": ["Intermediate 2 lies 1.30 eV above intermediate 1. No path up to it was converged, so a higher saddle may lie there.", "By intermediate 1, Si43–Si47 parted too. The equation doesn't show that, and the energies include it.", "By the path's end, Si47–H76 formed too. The equation doesn't show that, and the energies include it."]}, "run_times": ["r²SCAN+rVV10 relaxation in VASP, with the learned potential PET-MAD choosing the steps (72 atoms): 437 s on 16 vCPUs (AMD EPYC).", "r²SCAN+rVV10 single point in VASP, after a rough start in RPBE, 17 runs (72 to 76 atoms): 218 to 1,461 s each on 32 vCPUs (AMD EPYC, Intel Xeon).", "search for the lowest product with the learned potential PET-MAD and D3(BJ), 2 runs (74 to 76 atoms): 126 to 253 s each on 16 vCPUs (AMD EPYC).", "r²SCAN+rVV10 relaxation in VASP, with the learned potential PET-MAD choosing the steps, 10 runs (72 to 76 atoms): 199 to 777 s each on 32 vCPUs (AMD EPYC, Intel Xeon).", "r²SCAN+rVV10 relaxation of a molecule in VASP, with the learned potential PET-MAD choosing the steps (2 atoms): 52 s on 8 vCPUs (AMD EPYC).", "r²SCAN+rVV10 single point of a molecule in VASP, after a rough start in RPBE (2 atoms): 125 s on 8 vCPUs (AMD EPYC).", "relaxations with the learned potential PET-MAD and D3(BJ) (74 atoms): 148 s on 8 vCPUs (AMD EPYC).", "search for the step's paths with the learned potential PET-MAD and D3(BJ) (76 atoms): 3,369 s on 16 vCPUs (AMD EPYC).", "starts for a second search with the learned potential PET-MAD and D3(BJ) (76 atoms): 251 s on 8 vCPUs (AMD EPYC).", "searches for saddles and their ends with a learned potential, and not DFT (76 atoms): 22 s on one shared H100.", "single points on a second search's paths with the learned potential PET-MAD and D3(BJ) (76 atoms): 21 s on 4 vCPUs (AMD EPYC).", "r²SCAN+rVV10 search for saddles and their ends in VASP, with the learned potential PET-MAD choosing the steps (76 atoms): 8,803 s on 32 vCPUs (AMD EPYC).", "first guesses at the step's saddles with the learned potential PET-MAD and D3(BJ) (76 atoms): 272 s on 16 vCPUs (AMD EPYC).", "relaxations with a learned potential, and not DFT (76 atoms): 54 s on one shared H100.", "checks of the proposed structures with the learned potential PET-MAD and D3(BJ) (76 atoms): 17 s on 8 vCPUs (AMD EPYC).", "rev-vdW-DF2 single point in VASP, after a rough start in RPBE, 7 runs (74 to 76 atoms): 214 to 744 s each on 16 vCPUs (AMD EPYC, Intel Xeon).", "RPBE single point in VASP, after a rough start in RPBE, 7 runs (74 to 76 atoms): 147 to 616 s each on 16 vCPUs (AMD EPYC, Intel Xeon).", "HSE06-D3(BJ) single point in VASP, after a rough start in RPBE, 7 runs (74 to 76 atoms): 481 to 6,038 s each on 32 vCPUs (AMD EPYC, Intel Xeon).", "rev-vdW-DF2 single point of a molecule in VASP, after a rough start in RPBE (2 atoms): 33 s on 8 vCPUs (AMD EPYC).", "RPBE single point of a molecule in VASP, after a rough start in RPBE (2 atoms): 17 s on 8 vCPUs (AMD EPYC).", "HSE06-D3(BJ) single point of a molecule in VASP, after a rough start in RPBE (2 atoms): 26 s on 8 vCPUs (AMD EPYC).", "r²SCAN+rVV10 force constants by finite differences in VASP, 6 runs (74 to 76 atoms): 4,261 to 9,375 s each on 32 vCPUs (AMD EPYC, Intel Xeon).", "r²SCAN+rVV10 force constants by finite differences in VASP (2 atoms): 300 s on 8 vCPUs (AMD EPYC)."]}